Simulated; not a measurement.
{"formula": "BiRhS", "space_group": "P2_13", "property": "spin–orbit splittings at the band edges", "method": {"name": "r²SCAN with spin–orbit coupling", "program": "dft", "known_error": "In our tests on 11 semiconductors with no atom heavier than tellurium, r²SCAN's split-off energies were typically 5% under the measured ones (in Carrier and Wei, arXiv:cond-mat/0403409), while its gaps are usually too narrow, and its spin splittings have had only one test against measurement (Sakano et al., arXiv:1205.3005)."}, "notes": ["The bands, and so the gap, were made self-consistent with spin–orbit coupling, with no atom moved.", "Coordinates of k are in the reciprocal axes of the conventional cell.", "The remaining notes are on the crystal's structure and ground state.", "The ground state's two gaps alone don't show whether spin–orbit coupling has inverted the bands.", "Without spin–orbit coupling, the gap in r²SCAN of a compound of Pb, Bi or Po can be far wider than the real one, as it is in PbTe and Bi₂Te₃.", "With spin–orbit coupling a gap in r²SCAN is usually too narrow, unless the bands are inverted, so it needn't be nearer the real one than the gap without."], "caution": "Some of these results are doubtful; see the notes after them.", "values": {"r²SCAN_gap_without_the_coupling_eV": 0.59, "r²SCAN_gap_with_the_coupling_eV": 0.45, "valence_top_at": "near k = (0.37, 0, 0.34)", "conduction_bottom_at": "near k = (0.46, 0.46, 0.46)", "valence_spin_splitting_meV": 250, "conduction_spin_splitting_meV": 11}, "structure": {"cell": {"a": 6.183}, "sites": [["Bi", "4a", 0.3722, 0.3722, 0.3722], ["Rh", "4a", 0.0205, 0.0205, 0.0205], ["S", "4a", 0.6185, 0.6185, 0.6185]], "relaxed_in": "r²SCAN", "starting_structure": "a calculated one from the Materials Project"}, "ground_state": {"method": "r²SCAN", "program": "dft", "energy_above_hull_meV_per_atom": 0, "magnetic_order": "none"}, "notes_on_the_results": {"notes": ["In so narrow a gap the coupling may have inverted the bands, which this calculation doesn't check.", "Without the coupling, neither edge is a threefold level that lies clear of the other bands, so no split-off energy is given.", "Spins at the valence edge: the band's two branches lie 245 meV apart. The edge is a valley away from the k-points at which time reversal makes them meet, so it has no Rashba coefficient.", "Spins at the conduction edge: the band's two branches lie 11 meV apart. The edge lies 0.073 Å⁻¹ from R, where time reversal makes them meet, and 51 meV lower than the band there. That is more than the splitting, so the edge has been moved by something else, and no Rashba coefficient describes it."]}, "run_times": {"this_property": ["r²SCAN+SOC single point with band energies (12 atoms, 54 k-points, with a search for the band edges): 4.5 min on 16 vCPUs (Intel Xeon)."]}}